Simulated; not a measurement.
{"series": "Exchange of Cp in MCp(chd) with NH3, in the gas", "what_changes": "the central atom, M", "about": "These values are gathered from the members' own records, and the series may have further members that aren't given here. A pair of members is compared in the methods that have both. The methods disagree on it if two put it in opposite orders, each by more than any stated margin, and it's otherwise too close to tell if one is within that margin. Signs are counted likewise. A percentage is null where the mean size is within the margin. Agreement between methods doesn't show that they're right.", "quantities": [{"quantity": "the reaction's enthalpy at 298 K, in kJ/mol", "methods_and_checks": ["Single points, in Gaussian bases, on PBE0-D3(BJ) structures, with shared vibrational and spin–orbit terms. CCSD(T) is in a triple-zeta basis, with MP2's correction to quadruple zeta. A member may never have been made. The check that follows covers only the members that are marked as within it. On 30 measured exchange enthalpies (nearly all the mean, per ligand, of replacing all of a centre's halides, methyls or hydrides with HF or water), ωB97M-V is off by a mean of 5 kJ/mol (11%), and passes the marks that were set beforehand."], "members": [{"member": "CoCp(chd)", "note": "ωB97M-V's reaction energy is 76 kJ/mol below CCSD(T)'s 250 (both electronic), so the main value is unsure. The methods disagree on the spin of Co(NH2)(chd): the broken-symmetry singlet (a mixture of spins, with ⟨S²⟩ = 0.41 in ωB97M-V) is lower in ωB97M(2). Every value is for the triplet. CCSD(T) is unsure for CoCp(chd), whose T1 diagnostic is 0.042. Its own record has more doubts.", "ωB97M-V": 166.7, "PBE0-D3(BJ)": 164.1, "r²SCAN-D4": 206.9, "ωB97M(2)": 367.4, "CCSD(T)": 242.4}, {"member": "RhCp(chd)", "ωB97M-V": 205.4, "PBE0-D3(BJ)": 198.4, "r²SCAN-D4": 189.6, "ωB97M(2)": 222.9, "CCSD(T)": 206.2}, {"member": "IrCp(chd)", "ωB97M-V": 198.6, "PBE0-D3(BJ)": 190.4, "r²SCAN-D4": 173.6, "ωB97M(2)": 213.5, "CCSD(T)": 190.3}], "agreement": {"margin": 4.0, "all methods": {"on_each_member's_sign": {"agree": 3, "disagree": 0}, "on_each_pair's_order": {"agree": 1, "disagree": 2}}, "PBE0-D3(BJ) against ωB97M-V": {"on_each_member's_sign": {"agree": 3, "disagree": 0}, "on_each_pair's_order": {"agree": 3, "disagree": 0}, "mean_difference": -5.93, "mean_absolute_difference_as_percent_of_the_mean_size": 3.1, "mean_absolute_difference_in_changes_between_members_as_percent_of_their_mean_size": 14.5}, "r²SCAN-D4 against ωB97M-V": {"on_each_member's_sign": {"agree": 3, "disagree": 0}, "on_each_pair's_order": {"agree": 1, "disagree": 2}, "mean_difference": -0.2, "mean_absolute_difference_as_percent_of_the_mean_size": 14.2, "mean_absolute_difference_in_changes_between_members_as_percent_of_their_mean_size": 168.5}, "ωB97M(2) against ωB97M-V": {"on_each_member's_sign": {"agree": 3, "disagree": 0}, "on_each_pair's_order": {"agree": 1, "disagree": 2}, "mean_difference": 77.7, "mean_absolute_difference_as_percent_of_the_mean_size": 40.8, "mean_absolute_difference_in_changes_between_members_as_percent_of_their_mean_size": 480.1}, "CCSD(T) against ωB97M-V": {"on_each_member's_sign": {"agree": 3, "disagree": 0}, "on_each_pair's_order": {"agree": 1, "disagree": 2}, "mean_difference": 22.7, "mean_absolute_difference_as_percent_of_the_mean_size": 14.9, "mean_absolute_difference_in_changes_between_members_as_percent_of_their_mean_size": 217.1}}}, {"quantity": "the saddle point's enthalpy over the separate reactants at 298 K, in kJ/mol", "methods_and_checks": ["Single points, in Gaussian bases, on PBE0-D3(BJ) structures, with shared vibrational and spin–orbit terms. CCSD(T) is in a triple-zeta basis, with MP2's correction to quadruple zeta. A member may never have been made. The check that follows covers only the members that are marked as within it. A check on 9 measured activation energies (of β-hydride elimination from alkyls of B, Al and Ga, and of the decay of SiH4, Si2H6 and GeH4) missed its marks, as only 5 gave a saddle in PBE0. With ωB97M-V added for such saddles, 9 of the same cases give one, and ωB97M-V is off by a mean of 10 kJ/mol (6.3%), and most on Si2H6, whose saddle lies under its products. Its changes between like molecules are 83% off, and too few are clear for a verdict. Any complex of the two reactants isn't calculated here. Where a Lewis acid meets a base such as NH3 or H2O, the barrier from their complex can be higher by 100 kJ/mol or more."], "members": [{"member": "CoCp(chd)", "note": "The saddle is a singlet, and leads to products of that spin or to their complex. Reaching the triplet product needs a change of spin, and a saddle in that spin may lie lower. ωB97M-V's reaction energy is 76 kJ/mol below CCSD(T)'s 250 (both electronic), so the main value is unsure. In ωB97M-V, the saddle is a mixture of spins (⟨S²⟩ is 0.43, against 0.00 for a pure singlet), and its energy isn't corrected for that. CCSD(T) is unsure for CoCp(chd), whose T1 diagnostic is 0.042. CCSD(T) is unsure for the saddle, whose T1 diagnostic is 0.047. Its own record has more doubts.", "ωB97M-V": 194.7, "PBE0-D3(BJ)": 178.6, "r²SCAN-D4": 176.1, "ωB97M(2)": 280.2, "CCSD(T)": 212.7}, {"member": "RhCp(chd)", "note": "PBE0-D3(BJ) gave no saddle here that could be followed down to both sides, so for this barrier the structures and vibrations of the saddle and the reactants are ωB97M-V's. In enthalpy the saddle lies below the separate products, so parting those takes more than this barrier.", "ωB97M-V": 169.4, "PBE0-D3(BJ)": 151.1, "r²SCAN-D4": 134.1, "ωB97M(2)": 176.1, "CCSD(T)": 169.2}, {"member": "IrCp(chd)", "note": "In enthalpy the saddle lies below the separate products, so parting those takes more than this barrier.", "ωB97M-V": 175.6, "PBE0-D3(BJ)": 148.4, "r²SCAN-D4": 127.1, "ωB97M(2)": 173.9, "CCSD(T)": 165.5}], "agreement": {"margin": 4.0, "all methods": {"on_each_member's_sign": {"agree": 3, "disagree": 0}, "on_each_pair's_order": {"agree": 2, "disagree": 1}}, "PBE0-D3(BJ) against ωB97M-V": {"on_each_member's_sign": {"agree": 3, "disagree": 0}, "on_each_pair's_order": {"agree": 2, "disagree": 0, "too_close_to_tell": 1}, "mean_difference": -20.5, "mean_absolute_difference_as_percent_of_the_mean_size": 11.4, "mean_absolute_difference_in_changes_between_members_as_percent_of_their_mean_size": 43.9}, "r²SCAN-D4 against ωB97M-V": {"on_each_member's_sign": {"agree": 3, "disagree": 0}, "on_each_pair's_order": {"agree": 2, "disagree": 1}, "mean_difference": -34.1, "mean_absolute_difference_as_percent_of_the_mean_size": 19.0, "mean_absolute_difference_in_changes_between_members_as_percent_of_their_mean_size": 118.2}, "ωB97M(2) against ωB97M-V": {"on_each_member's_sign": {"agree": 3, "disagree": 0}, "on_each_pair's_order": {"agree": 2, "disagree": 0, "too_close_to_tell": 1}, "mean_difference": 30.2, "mean_absolute_difference_as_percent_of_the_mean_size": 17.4, "mean_absolute_difference_in_changes_between_members_as_percent_of_their_mean_size": 344.7}, "CCSD(T) against ωB97M-V": {"on_each_member's_sign": {"agree": 3, "disagree": 0}, "on_each_pair's_order": {"agree": 2, "disagree": 0, "too_close_to_tell": 1}, "mean_difference": 2.57, "mean_absolute_difference_as_percent_of_the_mean_size": 5.2, "mean_absolute_difference_in_changes_between_members_as_percent_of_their_mean_size": 111.1}}}]}